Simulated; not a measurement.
{"formula": "CaAl2O4", "space_group": "P2_1/c", "property": "surface energy and band edges", "of": {"face": "(1 0 0)", "termination": "O, with Ca at 0.36 Å beneath it as cut"}, "method": {"name": "r²SCAN on a slab", "program": "dft"}, "notes": ["The cut isn't flat, but goes round some atoms.", "The cut breaks 9.0 Ca–O (2.29 to 2.48 Å) and 4.5 Al–O (1.75 Å) bonds per nm², for the two new faces together.", "The slab is bare and stoichiometric. A learned potential (PET-OMat) chose its cut and starting positions, from which r²SCAN relaxed it, with its middle held.", "The remaining notes are on the crystal's structure and ground state.", "The measured crystal that matches it was made under high pressure, and may be only metastable at normal pressure.", "A real form can lie above another if it is made at high pressure or temperature. DFT can also misrank two forms, as r²SCAN puts rutile above anatase, and hcp Co above bcc.", "The gap in r²SCAN is typically 20 to 30% too narrow, by our tests."], "caution": "Some of these results are doubtful; see the notes after them.", "structure": {"cell": {"a": 7.937, "b": 8.604, "c": 10.274, "beta": 94.99}, "sites": [["Ca", "4e", 0.0008, 0.2141, 0.128], ["Ca", "4e", 0.4653, 0.2413, 0.1461], ["Al", "4e", 0.1787, 0.5559, 0.1388], ["Al", "4e", 0.2255, 0.0591, 0.3682], ["Al", "4e", 0.2934, 0.6081, 0.6162], ["Al", "4e", 0.304, 0.0976, 0.8901], ["O", "4e", 0.0212, 0.5156, 0.8301], ["O", "4e", 0.151, 0.7424, 0.0726], ["O", "4e", 0.2147, 0.0654, 0.0393], ["O", "4e", 0.23, 0.2442, 0.2921], ["O", "4e", 0.2712, 0.0777, 0.5376], ["O", "4e", 0.2844, 0.5752, 0.2974], ["O", "4e", 0.3495, 0.5665, 0.7824], ["O", "4e", 0.4886, 0.6578, 0.5612]], "relaxed_in": "r²SCAN", "starting_structure": "a measured one from the Crystallography Open Database", "slab": {"atoms": 168, "thickness_A": 23.7, "surface_cell": {"a": 8.6, "b": 10.27, "gamma": 90.0}}}, "values": {"surface_energy_J_per_m2": null, "ionisation_energy_eV": null, "electron_affinity_eV": null}, "ground_state": {"method": "r²SCAN", "program": "dft", "energy_above_hull_meV_per_atom": 10, "magnetic_order": "none"}, "notes_on_the_results": {"notes": ["More than 3.5 Å below the face, neighbouring atoms move 0.6 Å against each other as the slab relaxes, so it may no longer be a piece of this crystal. So its figures are unreliable, and none is given as a value.", "The remaining notes are on the crystal's structure and ground state.", "The crystal lies 10 meV per atom above another structure of this formula, one from the Materials Project in space group P2_1/m."], "on_the_method": {"known_error": "None applies, since it gives no value."}}, "run_times": {"this_property": ["The learned potential PET-OMat, first guess at the structure, which DFT may not use (56 atoms): 13 s on 4 vCPUs (AMD EPYC).", "The learned potential PET-OMat, screening and relaxations of candidate slabs, 4 runs: from 4.3 min (at most 128 atoms, 1 face) to 17 min (at most 200 atoms, 5 faces) on 16 vCPUs (AMD EPYC), summing to 41 min.", "r²SCAN relaxation in a fixed cell, 10 runs (cell with vacuum): from 30 s (56 atoms, 6 k-points, 7 steps) to 4.3 min (168 atoms, 6 k-points, 9 steps) on 16 vCPUs (AMD EPYC), summing to 17 min.", "r²SCAN single point, 15 runs: from 13 s (56 atoms, 18 k-points) to 1.8 min (168 atoms, 6 k-points, cell with vacuum) on 16 vCPUs (AMD EPYC), summing to 11 min.", "r²SCAN single point (56 atoms, 4 k-points, cell with vacuum): 56 s on 4 vCPUs (AMD EPYC).", "r²SCAN single point with band energies, 6 runs: from 17 s (56 atoms, 12 k-points, bands at 1 k-point) to 5.6 min (168 atoms, 6 k-points, bands at 17 k-points, cell with vacuum) on 16 vCPUs (AMD EPYC), summing to 17 min.", "r²SCAN single point with band energies (56 atoms, 8 k-points, bands at 1 k-point): 33 s on 4 vCPUs (AMD EPYC).", "HSE06 single point with band energies (56 atoms, 8 k-points, bands at 2 k-points): 46 s on 16 vCPUs (AMD EPYC).", "HSE06 single point, 2 runs (56 atoms, 4 k-points, cell with vacuum): 9.9 to 13 min each on 16 vCPUs (AMD EPYC).", "Together these used 29 vCPU-hours.", "These runs were for 5 cuts of its faces together."]}}